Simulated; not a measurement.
{"formula": "Cs2K2TiO4", "space_group": "I-42m", "property": "refractive index and optical absorption", "method": {"name": "r²SCAN+rVV10 by independent particles, moved to HSE06's gap, without excitons, local fields, phonons or spin–orbit coupling", "program": "dft", "known_error": "In our tests on 54 crystals with direct gaps over 1.2 eV, it missed the refractive index measured below the gap by 3% on average, while Abbe numbers were about a quarter too high, and absorption near the edge was often only half the measured."}, "notes": ["The onsets share the error of HSE06's gap. In our tests on 35 oxides of early transition metals to which it gave over 4 eV, HSE06's gap was always wider than the measured one, mostly an edge of absorption, by 1.0 eV on average.", "The remaining notes are on the crystal's structure and ground state.", "In a wide-gap oxide of Ti, V, Nb, Ta, Mo or W, the gap in r²SCAN+rVV10 is typically 0 to 15% below the measured edge of absorption, by our tests."], "values": {"refractive_index_at_long_wavelengths": 1.65, "electronic_permittivity": 2.71, "refractive_index_at_589_nm": 1.67, "refractive_index_at_589_nm_by_polarisation": {"across c": 1.66, "along c": 1.7}, "birefringence_at_long_wavelengths": 0.038, "birefringence_at_589_nm": 0.042, "abbe_number": 34, "onset_of_direct_absorption_at_1_per_μm_eV": 5.06, "onset_above_band_gap_eV": 0.79, "onset_of_direct_absorption_at_10_per_μm_eV": 5.77, "direct_absorption_at_589_nm_per_μm": 0, "efficiency_of_an_ideal_solar_cell_0.5_μm_thick_by_direct_absorption_percent": 0.0}, "structure": {"cell": {"a": 6.395, "c": 11.274}, "sites": [["Cs", "4e", 0, 0, 0.3111], ["K", "4c", 0, 0.5, 0], ["Ti", "2a", 0, 0, 0], ["O", "8i", 0.1655, 0.1655, 0.0934]], "relaxed_in": "r²SCAN+rVV10", "starting_structure": "a calculated one, made by putting other elements into a structure from the Materials Project or the Crystallography Open Database and relaxing it with the learned potential PET-OMat"}, "ground_state": {"method": "r²SCAN+rVV10", "program": "dft", "energy_above_hull_meV_per_atom": 76, "magnetic_order": "none"}, "notes_on_the_results": {"notes": ["Every transition is moved up by 1.01 eV, which makes the least direct gap 4.27 eV, as in HSE06. That is also its band gap.", "The transition across r²SCAN+rVV10's least direct gap, at Γ, is forbidden or nearly so: its Kane energy 2|p|²/m is under 0.01 eV. The first transition at that point whose mean Kane energy is 1 eV or more lies 1.42 eV higher.", "Direct absorption that is under 1 per μm, but can still matter in a thick piece, begins at the least direct gap of 4.27 eV.", "The polarisations' onsets lie close together: their spread, from where one reaches 1 per μm to where all do, is 0.07 eV.", "Up to 11 eV, the mean ε₂, smoothed by 0.1 eV, has peaks of 1.6 at 6.0 eV, 3.8 at 7.3 eV and 3.7 at 8.5 eV."]}, "run_times": {"this_property": ["HSE06 single point with band energies (9 atoms, 3×3×3 k-mesh, bands at 4 k-points): 18 s on 16 vCPUs (Intel Xeon).", "r²SCAN+rVV10 single point with independent-particle optics (9 atoms, 75 k-points, 84 bands, k·p interpolation between the k-points): 20 s on 4 vCPUs (Intel Xeon).", "r²SCAN+rVV10 single point with independent-particle optics (9 atoms, 75 k-points, 1 k-point for the optics, 24 empty bands): 36 s on 4 vCPUs (Intel Xeon).", "Together these used 8.5 vCPU-minutes."]}}